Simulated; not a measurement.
{"formula": "SrYAl4", "space_group": "F-43m", "property": "Bader charges", "method": {"name": "r²SCAN, with Bader's analysis of the density", "program": "our DFT code", "known_error": "In our tests on over 100 crystals, our DFT code's and VASP's mean charges of an element differed by 0.01 e in the median, and by about 0.3 e at most, in perchlorates, where our DFT code's match a calculation with all the electrons."}, "notes": ["A Bader charge is not an oxidation state: in a salt it's usually smaller, and in an alloy it also counts how the atoms share the space.", "Our own script averages the atoms' charges, and gives any maximum of the density on a bond between two like atoms of a non-metal or metalloid to those atoms.", "Electrons between the atoms, as in an electride, count as an atom's unless the density has a maximum there."], "values": {"mean_charges_e": {"Sr": 1.15, "Y": 1.43, "Al": -0.65}, "mean_basin_volumes_Å3": {"Sr": 18.4, "Y": 18.3, "Al": 23.3}}, "structure": {"cell": {"a": 8.042}, "sites": [["Sr", "4a", 0, 0, 0], ["Y", "4c", 0.25, 0.25, 0.25], ["Al", "16e", 0.6245, 0.6245, 0.6245]], "relaxed_in": "r²SCAN", "starting_structure": "a calculated one from the Alexandria database"}, "ground_state": {"method": "r²SCAN", "program": "our DFT code", "energy_above_hull_meV_per_atom": 52, "magnetic_order": "none"}, "run_times": {"this_property": ["Our DFT code, r²SCAN single point with Bader charges (6 atoms, 9×9×9 k-mesh): 10 s on 4 vCPUs (AMD EPYC)."]}}